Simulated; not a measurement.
{"formula": "CaCuP4O12", "space_group": "C2/c", "property": "effective masses", "method": {"name": "r²SCAN without spin–orbit coupling or phonons, as the bare bands' conductivity masses, averaged over each edge's carriers at 300 K", "program": "The DFT code and BoltzTraP2 26.3.1", "known_error": "We have no test on magnets or on bands as narrow as its electrons' and holes', whose masses depend strongly on the functional, and whose real carriers often hop as small polarons."}, "notes": ["A carrier's mass is the harmonic mean over directions.", "The distance to the next band is the least at one k-point, among the states within 0.1 eV of the edge.", "The moments are held in their order, which a real crystal may have lost at 300 K. Another order, even of nearly the same energy, can halve or double a heavy mass.", "Values are capped at 50 mₑ. A heavier mass is only rough, and the interpolation's noise can make it far too light.", "Coordinates of k are in the reciprocal axes of the conventional cell.", "The remaining notes are on the crystal's structure and ground state.", "r²SCAN can choose the wrong magnetic order, or give one to a crystal that really has none."], "caution": "Some of these results are doubtful; see the notes after them.", "values": {"electron_mass_mₑ": 35, "electron_masses_by_direction_mₑ": {"along c": 19, "along b": 32, "normal to the bc plane": "over 50"}, "electron_density_of_states_mass_mₑ": 20, "effective_density_of_conduction_states_at_300_K_per_cm3": 2.3e+21, "conduction_bottom_at": "zone-boundary point k = (0.5, 0.5, −0.5)", "distance_to_the_next_conduction_band_of_its_spin_eV": 3.81, "hole_mass_mₑ": "over 50", "hole_masses_by_direction_mₑ": {"along c": 45, "along b": "over 50", "normal to the bc plane": "over 50"}, "hole_density_of_states_mass_mₑ": 19, "effective_density_of_valence_states_at_300_K_per_cm3": 2.2e+21, "valence_top_at": "zone-boundary point k = (0.5, 0.5, −0.5)", "distance_to_the_next_valence_band_of_its_spin_eV": 0.62}, "structure": {"cell": {"a": 12.23, "b": 8.672, "c": 9.71, "beta": 117.7}, "sites": [["Ca", "4e", 0, 0.5538, 0.25], ["Cu", "4c", 0.25, 0.25, 0], ["P", "8f", 0.0063, 0.2182, 0.4704], ["P", "8f", 0.1917, -0.0027, 0.6909], ["O", "8f", 0.0436, 0.3594, 0.4194], ["O", "8f", 0.0488, 0.2327, 0.9206], ["O", "8f", 0.0872, 0.1201, 0.1791], ["O", "8f", 0.1235, 0.1056, 0.5427], ["O", "8f", 0.2146, 0.4074, 0.8391], ["O", "8f", 0.2417, 0.0825, 0.8388]], "relaxed_in": "r²SCAN", "starting_structure": "a calculated one from the Materials Project"}, "ground_state": {"method": "r²SCAN", "program": "dft", "energy_above_hull_meV_per_atom": 12, "magnetic_order": "antiferromagnetic"}, "notes_on_the_results": {"notes": ["The conduction band comes within 0.02 eV of its bottom at the zone-boundary point k = (0.5, 0.5, −0.5) too.", "Electrons, whose edge lies at the zone-boundary point k = (0.5, 0.5, −0.5): 18.6 mₑ along c, 31.8 along b and 2500 normal to the bc plane, with a harmonic mean of 35.0. Their band comes within 0.02 eV of that edge at the zone-boundary point k = (0.5, 0.5, −0.5), where the gap counts as direct. Their density-of-states mass, with all bands and valleys, is 20.0 mₑ. At the edge's own wavevector, the next band of its spin lies 5.14 eV higher. Among the states within 0.1 eV of the edge, that vertical distance falls to about 3.81 eV.", "Holes, whose edge lies at the zone-boundary point k = (0.5, 0.5, −0.5): 45.4 mₑ along c, 55 along b and 260 normal to the bc plane, with a harmonic mean of 68. Their density-of-states mass, with all bands and valleys, is 19.5 mₑ. At the edge's own wavevector, the next band of its spin lies 0.70 eV lower. Among the states within 0.1 eV of the edge, that vertical distance falls to about 0.62 eV.", "The gap of these bands, 1.16 eV, is well under HSE06's, 4.15, but HSE06 can overstate the gaps of such compounds, so either may be the nearer.", "The remaining notes are on the crystal's structure and ground state.", "Without a U, the gap in r²SCAN of a compound with moments on an open d shell can be several times too narrow."]}, "run_times": {"this_property": ["r²SCAN single point with band energies, 5 runs (36 atoms, 84 k-points, spin-polarised): from 43 s (bands at 32 k-points) to 3.6 min (bands at 320 k-points) on 16 vCPUs (AMD EPYC), summing to 8.8 min.", "BoltzTraP2, band interpolation and Boltzmann transport (36 atoms, 4 bands, 74 irreducible k-points): 4 s on 4 vCPUs (AMD EPYC).", "Together these used 2.4 vCPU-hours."]}}